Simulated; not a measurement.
{"formula": "Mo6GaAl", "space_group": "Pm-3", "property": "Bader charges", "method": {"name": "r²SCAN, with Bader's analysis of the density", "program": "our DFT code", "known_error": "In our tests on over 100 crystals, our DFT code's and VASP's mean charges of an element differed by 0.01 e in the median, and by about 0.3 e at most, in perchlorates, where our DFT code's match a calculation with all the electrons."}, "notes": ["A Bader charge is not an oxidation state: in a salt it's usually smaller, and in an alloy it also counts how the atoms share the space.", "Our own script averages the atoms' charges, and gives any maximum of the density on a bond between two like atoms of a non-metal or metalloid to those atoms.", "Electrons between the atoms, as in an electride, count as an atom's unless the density has a maximum there."], "values": {"mean_charges_e": {"Mo": -0.14, "Ga": -0.3, "Al": 1.13}, "mean_basin_volumes_Å3": {"Mo": 16.4, "Ga": 13.7, "Al": 8.5}}, "structure": {"cell": {"a": 4.942}, "sites": [["Mo", "6f", 0.2502, 0, 0.5], ["Ga", "1a", 0, 0, 0], ["Al", "1b", 0.5, 0.5, 0.5]], "relaxed_in": "r²SCAN", "starting_structure": "a calculated one from the Open Quantum Materials Database"}, "ground_state": {"method": "r²SCAN", "program": "our DFT code", "energy_above_hull_meV_per_atom": 0, "magnetic_order": "none"}, "run_times": {"this_property": ["Our DFT code, r²SCAN single point with Bader charges (8 atoms, 686 k-points): 13 s on 4 vCPUs (AMD EPYC)."]}}